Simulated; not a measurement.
{"property": "hyperfine couplings of a paramagnetic defect, as ESR and ENDOR would see them", "host": "silicon", "formula": "Si", "defect": "Al on a site of Si next to an interstitial Co", "symbol": "Al_Si–Co_i", "charge": 0, "spin_S": "1", "method": "Every coupling is calculated by DFT, and not measured, in the plane-wave PAW program VASP 6.6.1 (a patched build), with the tensors as in Szász, Hornos, Marsman and Gali (Phys. Rev. B 88, 075202). Each is under its method's name: the screened hybrid HSE06; DD-PBE0, an unscreened hybrid with a share of 1/ε∞ = 0.089 of exact exchange (with ε∞ from HSE06 in our DFT code); the meta-GGA r²SCAN; or the GGA PBEsol. With less exact exchange a trapped carrier tends to spread further. The cell has 216 sites, on r²SCAN's lattice from our DFT code, with the Γ point alone, a cutoff of 400 eV and the PAW files Al_GW, Co_pv and Si_GW. The starting structure and the spin came from an earlier search over sites, shapes and spins, in r²SCAN and HSE06 in our DFT code. HSE06 relaxed it at that spin, aiming at forces under 0.05 eV/Å. Each method was then made self-consistent at that one structure and spin, from HSE06's orbitals. To show the one k-point's error, which is probably smaller in the hybrids, PBEsol was also run on a 2×2×2 Monkhorst–Pack mesh. The contact term includes VASP's perturbative term for the core's polarisation at Co, which VASP finds with a GGA's potential in every method. It leaves out the frozen core's polarisation at Al and Si. No zero-field splitting is given, since this method can't give one for spins on heavier atoms or on separate anions. The calculation is scalar-relativistic, with no spin–orbit coupling, and so has no g shift and no orbital term. It has no vibrations either. Nuclear spins, moments and abundances are from EasySpin's table, after Stone (IAEA INDC(NDS)-0658 and 0650).", "lab_check": "For transition-metal guests' own nuclei, the method missed its check against 28 measured couplings: HSE06's median error in a coupling's size was 39%, with 8 within 30%. DD-PBE0's was 39%, r²SCAN's 51% and PBEsol's 48%. Even the 16 d³ and d⁵ ions of V to Fe, which have little orbital moment, were all too small in size in HSE06, by 30 to 57%. The 5 d⁷ and d⁸ ions of Co, Ni and Cu, whose orbital term is left out, were all too large, by 15 to 216%. For nuclei other than transition-metal guests' own, the method passed its check against 73 measured couplings of 45 centres: HSE06's median error in a coupling's size was 7%, with 65 within 30%. DD-PBE0's was 7%, r²SCAN's 10% and PBEsol's 19%. HSE06's median error in 16 measured quadrupole couplings' sizes was 8%, and 58 of 71 centres had the point group of their source's model. Signs weren't checked, and many of the measured values were read from abstracts or from others' tables. Another 8 measured centres have no finished calculation.", "known_error": "In tests in HSE06 on a few centres, the largest coupling of the atom with the most spin changed by up to 7% in a cell twice as large (5 centres, in SiC, AlN, Si₃N₄ and HfO₂), by up to 3% with a higher cutoff and finer grids (9 centres), and by under 1% when relaxed further (10). In the first two of those tests, weaker couplings changed by up to 11% and 6%. All of those were at the Γ point. For five more centres in smaller cells of InGaZnO₄, In₂O₃ and ZnO, three of them at a mean-value point, the higher cutoff and finer grids changed none by over 4%. In narrower gaps the spin reaches further, and the errors are larger: for Se⁺ in Si, in PBEsol, 512 sites on a mesh changed the nearest Si's coupling by about 20%, and a weaker one by over a factor of two. Each PAW file was tested on a few small radicals or free ions, against all-electron X2C in PySCF in the same functional, with the coupling's operator by our own code. Each isotope below has VASP's error in a for the worst test with s-like spin, and for the worst with pure p or d spin, whose a comes from polarisation alone, where there was such a test. Those errors are percentages of the all-electron HSE06 value, and a positive one lies on the side away from zero. With p or d spin, much of r²SCAN's and PBEsol's difference from HSE06 in a is this error in the core's treatment, so b and the atoms' spins compare the functionals more fairly. The field gradients weren't tested in that way. Quadrupole couplings of B, Zn, Ga, Ge and In may be somewhat off. Searching 61 defects again, with three times the random moves, found a lower state at 7 of their 183 stable charges (4%).", "definitions": "Couplings are for H = S·A·I, with the state's whole spin S, and include the sign of the isotope's magnetic moment. The isotropic part a is the contact term. The axial part b is half of the dipolar principal value of largest size, so an axial tensor has a + 2b along its axis and a − b across it. At g = 2, 28.0 MHz splits a line by 1 mT. Vzz is the electric field gradient's principal value of largest size, and η is |Vxx − Vyy|/|Vzz|. In the methods other than HSE06, b and Vzz are from the principal values whose axes lie nearest to HSE06's. An atom's spin is the net spin, in electrons, of all the space that is nearer to it than to any other atom, so a vacancy's is shared among its neighbours. The parts by angular momentum are those within its PAW sphere, which misses much of a diffuse orbital and can take in some of a neighbour's. Places are in Å from the defect's middle. They and the axes are in the Cartesian frame of the primitive cell below. A small v is a vacancy.", "notes": ["Spin lies in the d shell of Co. Except in high-spin d⁵ and octahedral d³, the missing orbital term can change its couplings by up to a factor of three, or even their sign.", "The quadrupole coupling of Al may be somewhat too small, through its PAW file."], "structure_in_HSE06": {"in_words": "One Al lies on a 4-fold site of Si, with 4 Si at 2.38 to 2.47 Å and 1 Co at 2.42 Å. One Co lies between the sites, with 1 Al at 2.42 Å and 9 Si at 2.47 to 2.77 Å. Those two atoms are 2.42 Å apart.", "atoms_as_element_x_y_z_spin": ["Al -0.70 0.70 -0.70 0.05", "Co 0.70 -0.70 0.70 1.80", "Si -2.08 2.07 -2.07 0.00", "Si 2.15 0.66 2.15 0.02", "Si 0.78 2.00 0.78 0.00", "Si 2.15 -2.15 -0.66 0.02", "Si 0.78 -0.78 -2.00 0.00", "Si -0.67 -2.16 2.16 0.02", "Si -2.00 -0.78 0.78 0.00", "Si 0.74 -0.74 3.47 -0.01", "Si 0.74 -3.47 0.74 -0.01", "Si 3.47 -0.74 0.74 -0.01"]}, "spin_on_all_atoms_by_element": {"HSE06": {"Al": 0.05, "Co": 1.79, "Si": 0.16}, "DD-PBE0": {"Al": 0.07, "Co": 1.58, "Si": 0.35}, "r²SCAN": {"Al": 0.07, "Co": 1.62, "Si": 0.31}, "PBEsol": {"Al": 0.1, "Co": 1.29, "Si": 0.61}, "PBEsol on the mesh": {"Al": 0.09, "Co": 1.33, "Si": 0.57}}, "isotopes": {"⁵⁹Co": {"I": "7/2", "γ/2π_MHz/T": 10.077, "Q_barn": 0.42, "natural_abundance_percent": 100.0, "tests_on_radicals": {"with pure d spin": {"all_electron_a_in_HSE06_MHz": -307, "VASP's_error_percent": {"HSE06": 6, "r²SCAN": 34, "PBEsol": 7}}}}, "²⁷Al": {"I": "5/2", "γ/2π_MHz/T": 11.103, "Q_barn": 0.1466, "natural_abundance_percent": 100.0, "tests_on_radicals": {"with s-like spin": {"all_electron_a_in_HSE06_MHz": 640, "VASP's_error_percent": {"HSE06": -1, "r²SCAN": -5, "PBEsol": 0}}, "with pure p spin": {"all_electron_a_in_HSE06_MHz": -118, "VASP's_error_percent": {"HSE06": 4, "r²SCAN": 11, "PBEsol": -4}}, "VASP's_error_in_b_in_HSE06_percent": 0}}, "²⁹Si": {"I": "1/2", "γ/2π_MHz/T": -8.465, "natural_abundance_percent": 4.6832, "tests_on_radicals": {"with s-like spin": {"all_electron_a_in_HSE06_MHz": -416, "VASP's_error_percent": {"HSE06": 1, "r²SCAN": -5, "PBEsol": 2}}, "with pure p spin": {"all_electron_a_in_HSE06_MHz": -145, "VASP's_error_percent": {"HSE06": 3, "r²SCAN": -15, "PBEsol": 8}}, "VASP's_error_in_b_in_HSE06_percent": -1}}}, "about_the_shells": "No symmetry was imposed on the runs. The approximate point group has those of the crystal's operations that keep the nearby atoms within 0.07 Å (0.2 Å in a flexible network, if its bonds match), and the main spins and their couplings within 15%, in HSE06 or on a mesh if one was run. Spins and tensors are averaged over it, since the supercell and its k-point often have less symmetry than the defect. Where they split like nuclei by more than that, the group found is too low. A shell is the nuclei of one element that lie about as far from the defect's middle and whose principal values match within about 5% of the largest, by symmetry or by chance. Its values are their mean, and its place, neighbours and axis are those of one of them. Only the defect's own atoms, those with the most spin and the most strongly coupled are given, and none that lies nearly as close to the defect's image in the next cell. The values are for one frozen structure, whose spin can be gathered on fewer atoms than ESR finds. A real centre that hops or tunnels between like distortions shows their average, and one on another of the host's sites may differ.", "approximate_point_group": "C3v", "shells": [{"nucleus": "⁵⁹Co", "count": 1, "role": "the defect's own and the one with the most spin in HSE06", "place_Å": "0.70 -0.70 0.70", "neighbours": "1 Al at 2.42 Å and 9 Si at 2.47 to 2.77 Å", "spin_on_each_atom": {"HSE06": 1.795, "DD-PBE0": 1.576, "r²SCAN": 1.619, "PBEsol": 1.288, "PBEsol on the mesh": 1.333}, "spin_in_its_sphere_in_HSE06": {"s": 0.008, "p": 0.008, "d": 1.788}, "isotropic_a_MHz": {"HSE06": -128, "DD-PBE0": -113, "r²SCAN": -95.6, "PBEsol": -92.9, "PBEsol on the mesh": -91.7}, "core's_part_of_a_in_HSE06_MHz": -228, "axial_b_MHz": {"HSE06": 6.49, "DD-PBE0": 9.59, "r²SCAN": 6.24, "PBEsol": 12.4, "PBEsol on the mesh": 13.3}, "principal_values_in_HSE06_MHz": [-134, -134, -115], "axis_of_b_in_HSE06": "0.58 -0.58 0.58", "quadrupole_coupling_eQVzz/h_MHz": {"HSE06": 8.89, "DD-PBE0": 13.8, "r²SCAN": 7.21, "PBEsol": 17.2, "PBEsol on the mesh": 18.6}, "η_in_HSE06": 0.0}, {"nucleus": "²⁷Al", "count": 1, "role": "the defect's own", "place_Å": "-0.70 0.70 -0.70", "from_the_nearest_atom_with_the_most_spin_Å": 2.42, "neighbours": "4 Si at 2.38 to 2.47 Å and 1 Co at 2.42 Å", "spin_on_each_atom": {"HSE06": 0.046, "DD-PBE0": 0.073, "r²SCAN": 0.073, "PBEsol": 0.102, "PBEsol on the mesh": 0.094}, "spin_in_its_sphere_in_HSE06": {"s": 0.001, "p": 0.018, "d": -0.002}, "isotropic_a_MHz": {"HSE06": 2.38, "DD-PBE0": 1.57, "r²SCAN": 9.46, "PBEsol": 2.81, "PBEsol on the mesh": 2.71}, "axial_b_MHz": {"HSE06": -1.16, "DD-PBE0": -2.33, "r²SCAN": -2.3, "PBEsol": -3.48, "PBEsol on the mesh": -3.12}, "principal_values_in_HSE06_MHz": [3.54, 3.54, 0.07], "axis_of_b_in_HSE06": "0.58 -0.58 0.58", "quadrupole_coupling_eQVzz/h_MHz": {"HSE06": -10.6, "DD-PBE0": -11.4, "r²SCAN": -11.3, "PBEsol": -12.2, "PBEsol on the mesh": -11.8}, "η_in_HSE06": 0.0}, {"nucleus": "²⁹Si", "count": 3, "place_Å": "-2.00 -0.78 0.78", "from_the_nearest_atom_with_the_most_spin_Å": 2.7, "neighbours": "3 Si at 2.35 Å, 1 Al at 2.47 Å and 1 Co at 2.70 Å", "spin_on_each_atom": {"HSE06": 0.001, "DD-PBE0": 0.02, "r²SCAN": 0.015, "PBEsol": 0.043, "PBEsol on the mesh": 0.038}, "spin_in_its_sphere_in_HSE06": {"s": 0.003, "p": -0.002, "d": 0.002}, "isotropic_a_MHz": {"HSE06": -15.1, "DD-PBE0": -18.7, "r²SCAN": -18.1, "PBEsol": -19.5, "PBEsol on the mesh": -21.3}, "axial_b_MHz": {"HSE06": -0.69, "DD-PBE0": -1.84, "r²SCAN": -1.65, "PBEsol": -3.28, "PBEsol on the mesh": -2.79}, "principal_values_in_HSE06_MHz": [-16.5, -14.5, -14.3], "axis_of_b_in_HSE06": "0.81 0.42 -0.42"}, {"nucleus": "²⁹Si", "count": 3, "place_Å": "3.47 -0.74 0.74", "from_the_nearest_atom_with_the_most_spin_Å": 2.77, "neighbours": "4 Si at 2.36 to 2.39 Å and 1 Co at 2.77 Å", "spin_on_each_atom": {"HSE06": -0.006, "DD-PBE0": 0.0, "r²SCAN": -0.004, "PBEsol": 0.006, "PBEsol on the mesh": 0.007}, "spin_in_its_sphere_in_HSE06": {"s": 0.002, "p": -0.005, "d": 0.002}, "isotropic_a_MHz": {"HSE06": -9.86, "DD-PBE0": -10.7, "r²SCAN": -9.78, "PBEsol": -9.57, "PBEsol on the mesh": -11.3}, "axial_b_MHz": {"HSE06": -0.68, "DD-PBE0": -1.07, "r²SCAN": -0.99, "PBEsol": -1.28, "PBEsol on the mesh": -1.26}, "principal_values_in_HSE06_MHz": [-11.2, -9.7, -8.66], "axis_of_b_in_HSE06": "1.00 0.05 -0.05"}, {"nucleus": "²⁹Si", "count": 3, "place_Å": "2.15 -2.15 -0.66", "from_the_nearest_atom_with_the_most_spin_Å": 2.47, "neighbours": "4 Si at 2.34 to 2.39 Å and 1 Co at 2.47 Å", "spin_on_each_atom": {"HSE06": 0.019, "DD-PBE0": 0.023, "r²SCAN": 0.026, "PBEsol": 0.023, "PBEsol on the mesh": 0.023}, "spin_in_its_sphere_in_HSE06": {"s": 0.001, "p": 0.014, "d": -0.003}, "isotropic_a_MHz": {"HSE06": -5.62, "DD-PBE0": -3.9, "r²SCAN": -9.01, "PBEsol": -1.87, "PBEsol on the mesh": -2.49}, "axial_b_MHz": {"HSE06": 0.67, "DD-PBE0": 1.02, "r²SCAN": 1.16, "PBEsol": 1.14, "PBEsol on the mesh": 1.1}, "principal_values_in_HSE06_MHz": [-6.7, -5.88, -4.29], "axis_of_b_in_HSE06": "0.59 -0.59 -0.55"}, {"nucleus": "²⁹Si", "count": 6, "place_Å": "2.11 3.34 -0.61", "from_the_nearest_atom_with_the_most_spin_Å": 4.48, "neighbours": "4 Si at 2.35 to 2.36 Å", "spin_on_each_atom": {"HSE06": 0.007, "DD-PBE0": 0.011, "r²SCAN": 0.011, "PBEsol": 0.017, "PBEsol on the mesh": 0.016}, "spin_in_its_sphere_in_HSE06": {"s": 0.001, "p": 0.002}, "isotropic_a_MHz": {"HSE06": -4.71, "DD-PBE0": -5.26, "r²SCAN": -5.58, "PBEsol": -5.08, "PBEsol on the mesh": -6.76}, "axial_b_MHz": {"HSE06": -0.47, "DD-PBE0": -0.77, "r²SCAN": -0.71, "PBEsol": -1.13, "PBEsol on the mesh": -0.96}, "principal_values_in_HSE06_MHz": [-5.64, -4.34, -4.13], "axis_of_b_in_HSE06": "0.51 0.64 -0.57"}, {"nucleus": "²⁹Si", "count": 3, "place_Å": "4.82 -2.11 2.11", "from_the_nearest_atom_with_the_most_spin_Å": 4.58, "neighbours": "4 Si at 2.35 to 2.36 Å", "spin_on_each_atom": {"HSE06": 0.007, "DD-PBE0": 0.009, "r²SCAN": 0.009, "PBEsol": 0.009, "PBEsol on the mesh": 0.009}, "spin_in_its_sphere_in_HSE06": {"s": 0.001, "p": 0.003}, "isotropic_a_MHz": {"HSE06": -4.21, "DD-PBE0": -3.97, "r²SCAN": -4.51, "PBEsol": -2.74, "PBEsol on the mesh": -4.17}, "axial_b_MHz": {"HSE06": -0.53, "DD-PBE0": -0.68, "r²SCAN": -0.66, "PBEsol": -0.7, "PBEsol on the mesh": -0.68}, "principal_values_in_HSE06_MHz": [-5.28, -3.76, -3.6], "axis_of_b_in_HSE06": "0.65 -0.54 0.54"}, {"nucleus": "²⁹Si", "count": 3, "place_Å": "4.82 0.63 -0.63", "from_the_nearest_atom_with_the_most_spin_Å": 4.53, "neighbours": "4 Si at 2.35 to 2.36 Å", "spin_on_each_atom": {"HSE06": 0.005, "DD-PBE0": 0.007, "r²SCAN": 0.006, "PBEsol": 0.007, "PBEsol on the mesh": 0.007}, "spin_in_its_sphere_in_HSE06": {"s": 0.001, "p": 0.002}, "isotropic_a_MHz": {"HSE06": -3.62, "DD-PBE0": -3.8, "r²SCAN": -4.07, "PBEsol": -3.48, "PBEsol on the mesh": -4.12}, "axial_b_MHz": {"HSE06": -0.42, "DD-PBE0": -0.56, "r²SCAN": -0.54, "PBEsol": -0.58, "PBEsol on the mesh": -0.59}, "principal_values_in_HSE06_MHz": [-4.47, -3.26, -3.13], "axis_of_b_in_HSE06": "0.66 0.53 -0.53"}], "agreement_between_methods": {"about": "Each is against HSE06. The overlap is 1 − Σ|s − s′|/Σ(|s| + |s′|) over all atoms, and is 1 where their spins are the same. The counts and the mean are over the shells above that have a principal value of 5 MHz or more in HSE06, and the mean is of the changes' sizes, in the principal value whose axis lies nearest to that of HSE06's largest.", "DD-PBE0": {"overlap_of_the_atoms'_spins": 0.89, "shells_with_the_same_sign_of_a": "6 of 6", "same_strongest_shell": true, "mean_change_in_the_largest_principal_value_percent": 17}, "r²SCAN": {"overlap_of_the_atoms'_spins": 0.91, "shells_with_the_same_sign_of_a": "6 of 6", "same_strongest_shell": true, "mean_change_in_the_largest_principal_value_percent": 25}, "PBEsol": {"overlap_of_the_atoms'_spins": 0.75, "shells_with_the_same_sign_of_a": "6 of 6", "same_strongest_shell": true, "mean_change_in_the_largest_principal_value_percent": 32}}, "host_crystal": {"space_group": "Fd-3m", "primitive_cell_Å": ["0.0000 2.7221 -2.7221", "-2.7221 -2.7221 0.0000", "0.0000 2.7221 2.7221"], "supercell_matrix": [[-3, -6, -3], [-3, 0, 3], [-3, 0, -3]], "nearest_image_Å": 16.3}, "run_times": ["a rough start in PBEsol or PBEsol+U, an HSE06 relaxation, and the couplings in HSE06 and then in the three other methods, and in PBEsol on a mesh, in VASP (217 atoms): 3,719 s on 32 vCPUs (Intel Xeon)."]}